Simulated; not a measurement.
{"formula": "Hg4BeSe5", "space_group": "I-4", "property": "point defect", "of": {"defect": "Li on Hg's site"}, "method": {"name": "HSE06 supercell at one k-point, with the atoms held where r²SCAN+rVV10 left them after a search in PBEsol, and corrected for its size", "program": "VASP 6.6.1, with our DFT code for the band gap and the permittivities, and pydefect 0.10.1 for the correction"}, "notes": ["Only the nearest neighbours are listed, so longer bonds may be left out.", "A shallow level's depth isn't the hybrid's own, since the model takes its mass and permittivity from the study in r²SCAN.", "The remaining notes are on the crystal's structure and ground state.", "With spin–orbit coupling a gap in r²SCAN+rVV10 is usually too narrow, so it needn't be nearer the real one than the gap without."], "caution": "Some of these results are doubtful; see the notes after them.", "values": {"host_band_gap_eV": 0.62, "stable_charges": [0, -1], "transition_levels": [{"charges": "0/-1", "above_valence_band_eV": 0.01, "below_conduction_band_eV": 0.6, "kind": "shallow acceptor"}]}, "structure": {"cell": {"a": 9.336, "c": 5.957}, "sites": [["Hg", "8g", 0.1011, 0.2874, 0.4983], ["Be", "2a", 0, 0, 0], ["Se", "2c", 0, 0.5, 0.25], ["Se", "8g", 0.0843, 0.8201, 0.789]], "relaxed_in": "r²SCAN+rVV10", "starting_structure": "a calculated one, made by putting other elements into a structure from the Materials Project or the Crystallography Open Database and relaxing it with the learned potential PET-OMat"}, "ground_state": {"method": "r²SCAN+rVV10", "program": "our DFT code", "energy_above_hull_meV_per_atom": 35, "magnetic_order": "none"}, "notes_on_the_results": {"notes": ["Charges from +1 to −1 were calculated, in a supercell of 50 atoms whose images lie 11.1 Å apart. There, at one mean-value k-point, away from Γ, VASP relaxed ten defect structures with PBEsol, and then, with r²SCAN+rVV10, the best at each charge that the defect held. A relaxation stops, often at its first step in the second functional, once it is predicted to gain under 4 meV more in the first or 8 meV in the second, and that gain is counted. One that runs out of steps may have up to 50 meV left. The size correction (after Kumagai and Oba) uses a static permittivity of 18.8 to 20.0 by axis, from our DFT code's perturbation theory with r²SCAN. That functional gives this crystal a direct gap of only 0.16 eV, so the permittivity is a rough one, from a coarse k-mesh that avoids the points of high symmetry.", "VASP then ran HSE06 on two of the defect's structures and on the perfect cell, with the atoms held. Those are the states that were stable in r²SCAN or might become so, and the hybrid hasn't tested any other charge. The valence-band top is the perfect cell's highest level, moved by r²SCAN's step from its k-point to the true top, and the gap of 0.6 eV is HSE06's by our DFT code. Spin–orbit coupling is left out, and may narrow that gap by up to a few tenths of an eV.", "As the Fermi level rises through the gap, the defect's charge goes from 0 to −1. (0/−1) is shallow: no deeper state of its hole was found, and a hydrogen-like model with a calculated band mass of 0.39 free-electron masses binds it by roughly 0.014 eV. No positive state was found to be stable in the gap.", "Counting from the valence-band top, the study from r²SCAN+rVV10's energies, in the same gap, has (0/−1) shallow, about 0.014 eV from the valence-band top by a hydrogen-like model.", "At a charge of −1, it has 4 Se at 2.50 to 2.54 Å, where Hg had 4 Se at 2.65 to 2.69 Å.", "In HSE06 some of the charge is in a band at a charge of 0, so that state is left out.", "These further numbers aren't settled. A state at a charge of 0 isn't counted, since some of the charge is in a band. If it is counted, then by HSE06's own states, at 0 and −1, (0/−1) lies 0.02 eV above the valence-band top. The energy of so spread a hole depends on the cell. At its one k-point, the perfect crystal's highest filled level lies 0.15 eV below the valence-band top, and the hole gains up to 0.10 eV by exchange with itself.", "The remaining notes are on the crystal's structure and ground state.", "In r²SCAN+rVV10, a gap as narrow as this crystal's is often half the real one, or less."], "on_the_method": {"known_error": "Only two deep acceptors' levels were checked, which were 0.06 and 0.13 eV deeper than measured."}}, "run_times": {"this_property": ["Our DFT code, r²SCAN single point, 2 runs (10 atoms): 8 s (32 k-points) and 15 s (160 k-points) on 4 vCPUs (AMD EPYC).", "Our DFT code, r²SCAN single point with band energies (10 atoms, 96 k-points, bands at 91 k-points): 10 s on 16 vCPUs (AMD EPYC).", "Our DFT code, r²SCAN single point with band energies, 2 runs (10 atoms, 96 k-points, bands at 3 k-points): 10 s each on 4 vCPUs (AMD EPYC).", "Our DFT code, HSE06 single point (10 atoms, 81 k-points): 86 s on 16 vCPUs (Intel Xeon).", "Our DFT code, HSE06 single point with band energies (10 atoms, 81 k-points, bands at 3 k-points): 81 s on 16 vCPUs (AMD EPYC).", "Our DFT code, r²SCAN single point with band energies (10 atoms, 81 k-points, bands at 4 k-points): 15 s on 4 vCPUs (Intel Xeon 6975P-C).", "Our DFT code, r²SCAN DFPT permittivity and Born charges with their ground state (10 atoms, 45 k-points): 12 min on 4 vCPUs (Intel Xeon 6975P-C).", "Our DFT code, r²SCAN DFPT Γ-point phonons with their ground state (10 atoms, 45 k-points): 93 min on 4 vCPUs (AMD EPYC).", "pydefect, finite-size charge corrections, 10 runs: 2 to 3 s each on 4 vCPUs, summing to 24 s.", "Its runs, timed or not, include those on the perfect crystal, and the semilocal search for the defect's structures."]}}